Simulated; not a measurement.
{"formula": "YAgSe2", "space_group": "P-3m1", "property": "elastic stiffness", "method": {"name": "r²SCAN, from the stresses under strains of about 1% with the atoms relaxed, at 0 K", "program": "dft", "known_error": "In our tests of r²SCAN on semiconductors and insulators without moments, the bulk modulus was typically 6% from the measured one (167 crystals), and the shear modulus 4%, mostly too high (57)."}, "notes": ["The constants are the independent ones, in Voigt's notation, with x along a and y in the plane of a and b.", "The first three moduli are a polycrystal's, as Hill's means of Reuss's and Voigt's bounds, and they give the sound speeds and the Debye temperature. The hydrostatic bulk modulus is a single crystal's, in the limit of zero pressure. The minimum conductivity is Cahill's estimate of what vibrations alone would carry in the same solid fully disordered, at high temperature, and isn't the crystal's.", "An elastically stable crystal can still have unstable vibrations.", "The remaining notes are on the crystal's structure and ground state.", "r²SCAN puts Cu's and Ag's filled d levels too high, so such a compound's gap is typically 0.6 to 1.1 eV too narrow, and can close."], "caution": "Some of these results are doubtful; see the notes after them.", "values": {"bulk_modulus_GPa": 60.9, "shear_modulus_GPa": 17.4, "young_modulus_GPa": 47.6, "poisson_ratio": 0.37, "elastically_stable": true, "elastic_constants_GPa": {"C11": 104, "C12": 43.6, "C13": 37.9, "C33": 102, "C44": 8.4, "C14": 6.4}, "density_g_per_cm3": 6.1, "hydrostatic_bulk_modulus_GPa": 60.9, "bulk_modulus_bounds_GPa": [60.9, 60.9], "shear_modulus_bounds_GPa": [12.7, 22.0], "universal_anisotropy_index": 3.6, "bulk_over_shear_modulus": 3.5, "young_moduli_along_x_y_z_GPa": [70.8, 70.8, 82.6], "linear_compressibilities_along_x_y_z_per_TPa": [5.28, 5.28, 5.88], "longitudinal_sound_speed_km_per_s": 3.71, "transverse_sound_speed_km_per_s": 1.69, "mean_sound_speed_km_per_s": 1.9, "debye_temperature_K": 196, "minimum_lattice_thermal_conductivity_W_per_m_K": 0.47}, "measured": ["Measured on AgYSe2 (orthorhombic, AgErSe2 type, P212121): density 5.79 g/cm³ (X-ray density)."], "structure": {"cell": {"a": 4.077, "c": 6.702}, "sites": [["Ag", "1a", 0, 0, 0], ["Y", "1b", 0, 0, 0.5], ["Se", "2d", "1/3", "2/3", 0.2544]], "relaxed_in": "r²SCAN", "starting_structure": "a calculated one from the Alexandria database"}, "ground_state": {"method": "r²SCAN", "program": "dft", "energy_above_hull_meV_per_atom": 25, "magnetic_order": "none"}, "notes_on_the_results": {"notes": ["The crystal is so anisotropic that its polycrystal's shear modulus, and what follows from that, is only a rough guide.", "The remaining notes are on the crystal's structure and ground state.", "The crystal lies 25 meV per atom above another structure of this formula, one built by analogy with a form of YAgTe₂, in space group P-42_1m.", "Another structure of this formula, one from the Materials Project in space group P2_12_12_1, lies 15 meV per atom below the crystal."]}, "run_times": {"this_property": ["r²SCAN relaxation in a fixed cell for the elastic constants, 5 runs (4 atoms, 240 k-points): from 7 s (1 step) to 16 s (3 steps) on 4 vCPUs (AMD EPYC), summing to 67 s."]}}